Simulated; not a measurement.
{"formula": "Cu2NiO2", "space_group": "C2/c", "property": "lattice thermal conductivity", "of": {"temperature_K": 600}, "method": {"name": "the phonons' Boltzmann equation with three-phonon, four-phonon and isotope scattering but none by spins, and wave-like tunnelling between branches, on forces from r²SCAN+U", "program": "The DFT code, phono3py 4.13 and FourPhonon 1.3, with our own scripts for the force constants", "known_error": "In our tests near 300 K, some in PBEsol, crystals that were too anharmonic for this method or had imaginary modes came out at 0.3 to 4 times the measured value."}, "notes": ["The crystal is taken as perfectly ordered, and any mixing of its elements on one kind of site, as in a solid solution, would usually lower the conductivity, and greatly if their masses differ widely.", "The forces are those of the antiferromagnetic state that was calculated, at 0 K. Heat that the spins carry is left out, and so is their scattering of phonons. That scattering would lower the lattice's part, above all where the spins are disordered. In our test at 300 K, MnF₂, MnO and MnTe, and NiO and Fe₂O₃ with a U, came out at 0.7 to 1.4 times their measured conductivities, but Cr₂O₃ at 3.4 times.", "An element's sites are numbered in the order in which the structure lists them.", "Wavevectors q are in the reciprocal axes of the conventional cell. After ≡ comes the shortest equivalent one.", "The remaining notes are on the crystal's structure and ground state.", "r²SCAN binds monovalent Cu in oxides too weakly against divalent Cu and the metal, by about 0.1 eV for each Cu atom in our test against measurement. So it makes Cu₂O unstable against CuO and Cu, though the real one is stable.", "In our tests on oxides of divalent Mn or Ni, the gap in r²SCAN with a U was mostly too narrow, by up to 1.8 eV.", "r²SCAN+U can choose the wrong magnetic order, or give one to a crystal that really has none."], "caution": "Some of these results are doubtful; see the notes after them.", "structure": {"cell": {"a": 7.526, "b": 8.29, "c": 5.3, "beta": 130.69}, "sites": [["Cu", "4a", 0, 0, 0], ["Cu", "4c", 0.25, 0.25, 0], ["Ni", "4e", 0, 0.4294, 0.25], ["O", "8f", 0.1989, 0.4183, 0.7332]], "relaxed_in": "r²SCAN+U (U = 2.4 eV on Ni)", "starting_structure": "a calculated one from the Alexandria database"}, "values": {"conductivity_W_per_m_K": null}, "ground_state": {"method": "r²SCAN+U", "program": "dft", "energy_above_hull_meV_per_atom": 168, "magnetic_order": "antiferromagnetic"}, "notes_on_the_results": {"notes": ["The conductivity isn't settled, since in displacements as large as thermal motion's at 600 K the cubic forces are 30.1% of the harmonic ones, and we trust force constants of the lattice at rest only up to 30%. Its phonons' widths are on average 4.5% of their frequencies. The fitted force constants give no imaginary phonon.", "The solution itself came to 2.60 W/(m K), as a mean over directions. That and the figures below may be far off, and count as no values. In our tests, crystals that were too anharmonic mostly came out at 0.4 to 0.9 times their measured conductivities, but CuI at 4 times. The force constants were fitted to the forces in 70 randomly displaced supercells, with Born charges found by perturbation theory with PBEsol+U, on the crystal as relaxed in that, with a U of 6.2 eV on Ni.", "By direction, the solution came to 2.13 W/(m K) along a, 1.57 along b and 3.14 along c, and its principal values are 1.57, 2.12 and 4.11. The lowest lies along b.", "The heat capacity is 3.11 MJ/(m³ K). In displacements as large as classical thermal motion's, the cubic forces are 30% of the harmonic ones. The strongest bonds set that figure, which says little of a loosely held atom. Over all the modes, most of which carry little heat, the phonons' widths are on average 4.5% of their frequencies, and would be 2.6% without four-phonon scattering. Four-phonon collisions make 26% of the scattering of those that carry the heat.", "Half of the heat is carried by phonons below 53 cm⁻¹, and nine tenths below 225, in a spectrum that reaches 676 and whose widest gap runs from 457 to 495. Half is carried by free paths of over 6.0 nm, in modes that hold 2.3% of the heat capacity. Half is carried by phonons that are faster than 2.0 km/s, and half by those that live longer than 2.8 ps. These medians follow whichever modes still carry the heat, so more scattering can raise them. Those figures are of the mean over directions. In the worst one, half of the heat is carried by modes that hold 0.94% of the heat capacity, and the carriers' velocities have a median component that way of 1.2 km/s, and their lifetimes a median of 3.1 ps. In the best, those are 2.1%, 1.9 km/s and 2.5 ps.", "By frequency, in steps of 50 cm⁻¹ from zero, the shares of the heat are 46, 24, 9, 8, 6 and 4%, with 5% above 300. By branch, counted from the lowest at each wavevector, the first 6 carry 21, 29, 16, 2, 1 and 1%, and the other 24 together 30%.", "These are the 8 modes with the largest shares of the heat on this mesh of 882 wavevectors, each with its number of equivalent wavevectors, its frequency, speed and lifetime, and their joint share: branch 2 at q = (1/7, 0, −1/9), ×2, 16 cm⁻¹, 2.9 km/s, 47 ps, 2.5%; branch 2 at q = (1/7, 0, 0), ×2, 17 cm⁻¹, 2.5 km/s, 46 ps, 2.1%; branch 3 at q = (1/7, 0, −1/9), ×2, 34 cm⁻¹, 5.1 km/s, 10 ps, 1.7%; branch 2 at q = (1/7, 1/7, −1/9), ×4, 19 cm⁻¹, 2.5 km/s, 26 ps, 1.7%; branch 3 at q = (0, 1/7, 0), ×2, 22 cm⁻¹, 3.8 km/s, 26 ps, 1.7%; branch 3 at q = (1/7, 1/7, −1/9), ×4, 40 cm⁻¹, 4.3 km/s, 8.4 ps, 1.6%; branch 1 at q = (1/7, 0, −1/9), ×2, 16 cm⁻¹, 2.4 km/s, 38 ps, 1.4%; branch 1 at q = (1/7, 1/7, 0), ×4, 17 cm⁻¹, 1.8 km/s, 35 ps, 1.3%. The modes nearest Γ also stand for the longer waves that the mesh misses, so their shares, and those of the lowest frequencies, depend on the mesh. The four-phonon rates are sampled at random, so the lifetime and share of a mode that is scattered mostly that way can be far off.", "It would be 39% higher without four-phonon scattering, the same with one isotope of each element, and 1% lower by relaxation times, which treat every collision as resisting the flow. Tunnelling between modes gives 13% of it, or 0.35 W/(m K), which is left out of the shares of the heat above. Our own correction for the longest sound waves, which phono3py's mesh samples poorly, gives 9% of the conductivity. In grains of 100 nm, whose walls scatter every phonon, it is 2.25 W/(m K), or 87% as much. Of the heat in those grains, tunnelling aside, half is carried below 63 cm⁻¹ and nine tenths below 240, and the lowest three branches carry 60%. With the bulk crystal's tunnelling, the conductivity within such a grain is 1.78 W/(m K) along a, 1.35 along b and 2.72 along c. Tunnelling isn't calculated again for the mean values without four-phonon scattering, with one isotope of each element and in grains, but is held at 0.35 W/(m K).", "By the fitted force constants, the lowest optical mode at Γ is 73 cm⁻¹, with 86% of its kinetic energy on Cu (54% on Cu1 and 32% on Cu2); and the lowest mode of the waves that double the cell, at the zone-boundary point q = (1, 0, 0) ≡ (0, 1, 0), is 17 cm⁻¹, moving the atoms mostly along a, with 44% of its kinetic energy on Ni, 38% on Cu (38% on Cu1) and 18% on O. Under 40 cm⁻¹ the fit can be off by tens of cm⁻¹, and can hide a weak instability.", "At 600 K its phonons are strongly damped. Heat then also shifts their frequencies, which is left out, and can change the value by a third or more.", "In its harmonic spectrum, by frozen waves, a mode at Γ or on the zone's boundary is too soft, beside the calculation's noise, to be sure of its frequency or that it's real.", "The remaining notes are on the crystal's structure and ground state.", "Another structure of this formula, one built by analogy with a form of Ag₂NiO₂, in space group R-3m, lies 8 meV per atom below the crystal."]}, "run_times": {"this_property": ["Drawing of randomly displaced supercells: 2 s on 4 vCPUs (AMD EPYC).", "r²SCAN+U single point, 58 runs (spin-polarised): from 30 s (60 atoms, 6 k-points) to 5.0 min (100 atoms, 12 k-points) on 16 vCPUs, summing to 90 min.", "r²SCAN+U single point, 10 runs (spin-polarised): from 3.0 min (100 atoms, 6 k-points) to 5.4 min (80 atoms, 2×2×2 k-mesh) on 4 vCPUs, summing to 40 min.", "r²SCAN+U single point, 6 runs (spin-polarised): from 4 s (80 atoms, 2×2×2 k-mesh) to 6 s (100 atoms, 2×2×2 k-mesh) on one H100 GPU, summing to 30 s.", "PBEsol+U single point, 3 runs (20 atoms, spin-polarised): from 22 s (36 k-points) to 55 s (192 k-points) on 4 vCPUs, summing to 2.1 min.", "PBEsol+U relaxation (20 atoms, 72 k-points, spin-polarised, 6 steps): 65 s on 4 vCPUs (Intel Xeon Gold 6455B).", "PBEsol+U single point with band energies (20 atoms, 150 k-points, bands at 174 k-points, spin-polarised): 46 s on 16 vCPUs (Intel Xeon).", "PBEsol+U single point with band energies, 2 runs (20 atoms, 150 k-points, spin-polarised): 99 s (bands at 9 k-points) and 1.7 min (bands at 19 k-points) on 4 vCPUs (Intel Xeon).", "PBEsol+U DFPT permittivity and Born charges with their ground state (20 atoms, 150 k-points, 600-point k-mesh for the field's response in a reduced basis, spin-polarised): 14 min on 32 vCPUs (AMD EPYC).", "phono3py and FourPhonon, phonon Boltzmann transport with three-phonon scattering and randomly sampled four-phonon processes, after a fit of force constants to given forces (10 atoms, 882 three-phonon q-points): 5.0 min on 16 vCPUs (AMD EPYC).", "Together these used 36 vCPU-hours and 30 s of an H100."]}}